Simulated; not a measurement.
{"formula": "PtF5", "space_group": "C2/c", "property": "orbital make-up of the electronic states", "method": {"name": "r²SCAN+rVV10, with Löwdin's projections of the states", "program": "our DFT code", "known_error": "In our tests on 61 crystals, our DFT code and VASP agreed within 0.05 eV on a centre and 1 point on a share nine times in ten, but another choice of orbitals often changes a share by 10 to 60% of itself, and typically moves a centre by 0.1 eV, or by 0.3 for an early metal's d and 0.7 for a metal's p."}, "notes": ["Our DFT code projects the states on free atoms' orbitals, made orthogonal by Löwdin's method, and our own script averages over energy, so counts and shares are approximate.", "A shell's centre is the mean energy of the middle 80% of its filled states, over all its element's atoms, and its marks are the means around their 10% and 90% points. Its count includes its share of the bonds, so a formally empty shell has one too.", "What a shell has below the lowest energy that is counted, as in the 2s bands of N, O and F, is left out, so its count can be short.", "Energies are from the valence-band top, and states are counted down to −12 eV. A shell may have gaps between its marks, so its centre is a mean and needn't be a level. Weight in a distant band can pull a mark far out, and the centre too.", "The shares of the highest filled and the lowest empty state are means over any states that are degenerate with them. Those within 0.3 eV can differ, since a flatter band nearby can outweigh that state.", "The rest of the states lies in shells that aren't named, such as most elements' outer s, or in no orbital, as between the atoms. Most metals' empty p shells aren't projected on, so their neighbours' counts and shares take in part of that weight.", "These states are calculated without spin–orbit coupling, which would split Pt 5d.", "The remaining notes are on the crystal's structure and ground state.", "Without a U, the gap in r²SCAN+rVV10 of a compound with moments on an open d shell can be several times too narrow.", "The magnetic orders were compared without spin–orbit coupling, which is strong on Pt, and can change which is lowest.", "r²SCAN+rVV10 can choose the wrong magnetic order, or give one to a crystal that really has none."], "caution": "The crystal's structure or ground state is in some doubt; see the notes after the results.", "structure": {"cell": {"a": 9.4, "b": 4.832, "c": 7.105, "beta": 112.1}, "sites": [["Pt", "4a", 0, 0, 0], ["F", "4e", 0, 0.178, 0.25], ["F", "8f", 0.0933, 0.319, 0.9492], ["F", "8f", 0.1943, 0.1494, 0.6447]], "relaxed_in": "r²SCAN+rVV10", "starting_structure": "a calculated one from the Alexandria database"}, "values": {"filled_shells": {"Pt 5d": {"electrons_per_atom": 7.1, "centre_eV": -4.53, "lower_mark_eV": -7.1, "upper_mark_eV": -0.4}, "F 2p": {"electrons_per_atom": 5.4, "centre_eV": -3.25, "lower_mark_eV": -6.5, "upper_mark_eV": -0.8}}, "shares_within_0.3_eV_of_the_valence_band_top_percent": {"F 2p": 66, "Pt 5d": 33, "the rest": 1}, "shares_within_0.3_eV_of_the_conduction_band_bottom_percent": {"F 2p": 58, "Pt 5d": 41, "the rest": 1}, "shares_of_the_highest_filled_state_percent": {"F 2p": 63, "Pt 5d": 36, "the rest": 1}, "shares_of_the_lowest_empty_state_percent": {"F 2p": 56, "Pt 5d": 43, "the rest": 2}}, "ground_state": {"method": "r²SCAN+rVV10", "program": "our DFT code", "energy_above_hull_meV_per_atom": 15, "magnetic_order": "antiferromagnetic"}, "notes_on_the_results": {"notes": ["The remaining notes are on the crystal's structure and ground state.", "Another structure of this formula, one from the Materials Project in space group P2_1/c, lies 11 meV per atom below the crystal."]}, "run_times": {"this_property": ["Our DFT code, r²SCAN+rVV10 single point with density of states (24 atoms, 120 k-points, 756-point k-mesh for the density of states, spin-polarised): 72 s on 16 vCPUs (AMD EPYC)."]}}